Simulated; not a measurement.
{"property": "XPS core-level shifts at a defect", "host": "monoclinic HfO₂", "formula": "HfO2", "space_group": "P2_1/c", "defect": "Sc on a site of Hf next to an interstitial H", "symbol": "Sc_Hf–H_i(0)", "charge": 0, "series": ["Core-level shifts of Sc in monoclinic HfO₂", "Core-level shifts of the host's atoms around a guest on a site of Hf next to an interstitial H in monoclinic HfO₂"], "method": "Every value is calculated by DFT, and not measured, in the plane-wave PAW program VASP 6.6.1. The cell has 144 sites, on a lattice from r²SCAN in our DFT code, with one mean-value k-point, a cutoff of 410 eV and the PAW files H, Hf_sv_GW, O and Sc_sv. The start is the lowest state of this charge in an earlier search of many sites, shapes and spins, in r²SCAN and HSE06. Its relaxation is in the meta-GGA r²SCAN, as a closed shell. That state's bonds, charges and core levels are used to choose at most three atoms, within 5.5 Å of the defect. On that structure, r²SCAN, the screened hybrid HSE06 and the GGA PBEsol give each one's binding energy as the difference of two total energies (ΔSCF), without and with a whole core hole. Its electron leaves the cell, the valence electrons relax, and the atoms and the other core electrons are held. The hole has no spin, and there is no spin–orbit coupling. Such an energy holds a constant of the PAW file, so only its shift is given, from a reference in the same supercell. Our own code aligns each cell with the perfect one by its far atoms' core levels, and takes out the potential of a charged defect's images, as Kumagai and Oba's point charges (Phys. Rev. B 89, 195205) in the crystal's calculated static permittivity. Bader charges are from critic2, with the smooth valence density summed in the whole density's basins, so they can differ from all-electron ones. The warm-ups start from neutral atoms' density, which in a charged cell draws a harmless warning from VASP's mixer (BRMIX).", "definitions": "A positive shift is to a higher binding energy. It's that between two peaks of one sample, with one Fermi level, in the limit of few defects. A defect that moves the Fermi level also moves all the peaks together, which isn't counted. A charged defect's own potential is counted, with no screening by free carriers or by a nearby defect of the other sign. The initial-state part is from the Kohn–Sham core level in the ground state, and the screening part is the rest, which is negative where the electrons screen the hole better than at the reference. The final state is the one that an SCF with a closed shell reached, and there are no satellites, widths or intensities. Few atoms lie beside a dilute defect, so a shift doesn't show that its peak could be seen. A small v is a vacancy.", "lab_check": "This method missed its lab check, whose mark was a mean miss of 25%. On 36 shifts of a host's atom with one or two known bonds changed, r²SCAN's mean miss was 0.63 eV, or 56% of the measured shifts' mean size (59% in HSE06 and 52% in PBEsol). Of the 34 that were measured at 0.3 eV or more, it gave 33 the right sign and 1 almost no shift, but it gave the smaller shift of Si–H in silicon the wrong sign. All are lines of O, C, Si, Ge or As, so no metal's line was checked, and none was measured at a lone defect in a bulk crystal. They are of the same bond at a surface, at an interface or in a film, where its strain, screening and charge differ. Our shift was too large in 13 of the 14 where our defect was charged (mostly O–H), and too small in 15 of the 22 where it was neutral. On 6 shifts between two forms of a guest, mostly in heavily doped or implanted samples, r²SCAN's mean miss was 2.55 eV (89%), with every sign right. Most of that miss is from two shifts in SiO₂ between forms of opposite charge, which it made about 2.5 times too large.", "known_error": "In our tests in r²SCAN, a cell about twice as large moved 35 shifts at 16 charged defects by a mean 0.02 eV (1.5% of their mean size) and at most 0.08, and 12 shifts at 6 neutral ones by a mean 0.04 eV (6%) and at most 0.15, at a deep defect in silicon. A cutoff of 600 eV with harder PAW files for the light elements moved 20 shifts by a mean 0.01 eV (0.7%). Like atoms' core levels in the perfect cells differ by up to 0.04 eV, and mostly by under 0.01, so a shift of under 0.1 eV means little. Searching 61 defects again, with three times the random moves, found a lower state at 7 of their 183 stable charges (4%).", "notes": ["H has no core level.", "In our tests on a few gas molecules, this PAW file for Hf, with its frozen core, made Hf 4f shifts from the HfO₂ molecule's line about 0.3 eV (19%) larger than all-electron ΔSCF's in PySCF."], "lines": [{"line": "Sc 2p", "atom": "Sc2", "which": "the defect's own Sc", "neighbours_in_r²SCAN": "7 O at 2.10 to 2.21 Å and 1 H at 2.23 Å", "Bader_charge_in_r²SCAN_e": 2.1, "against": "the line of Sc_Hf(-1) in the same crystal", "shift_eV": {"r²SCAN": 0.34, "HSE06": 0.35, "PBEsol": 0.32}, "agreement_between_methods": "The three methods agree on the sign. They span 0.03 eV, or 9% of their mean size.", "parts_in_r²SCAN_eV": {"initial_state": 0.35, "screening": -0.01}, "alignment_and_images_included_in_r²SCAN_eV": 0.2, "reference_sites_in_r²SCAN": [{"neighbours": "7 O at 2.06 to 2.32 Å", "Bader_charge_e": 2.11}]}, {"line": "O 1s", "atom": "O3", "which": "an O that is bonded to H, and is on or near a site of its own, 1.0 Å from the nearest part of the defect", "neighbours_in_r²SCAN": "1 H at 0.99 Å, 2 Hf at 2.16 to 2.24 Å and 1 Sc at 2.19 Å", "Bader_charge_in_r²SCAN_e": -1.36, "against": "the line of O on the same kind of site in the perfect crystal", "shift_eV": {"r²SCAN": 1.91, "HSE06": 1.95, "PBEsol": 1.75}, "shift_from_the_mean_line_of_all_its_sites_eV": {"r²SCAN": 1.67, "HSE06": 1.69, "PBEsol": 1.51}, "agreement_between_methods": "The three methods agree on the sign. They span 0.20 eV, or 11% of their mean size.", "parts_in_r²SCAN_eV": {"initial_state": 1.26, "screening": 0.65}, "alignment_and_images_included_in_r²SCAN_eV": -0.05, "reference_sites_in_r²SCAN": [{"share": 0.5, "neighbours": "4 Hf at 2.14 to 2.25 Å", "Bader_charge_e": -1.35, "shift_from_the_mean_eV": 0.24}, {"is_this_atom's": true, "share": 0.5, "neighbours": "3 Hf at 2.04 to 2.14 Å", "Bader_charge_e": -1.29, "shift_from_the_mean_eV": -0.24}]}, {"line": "Hf 4f", "atom": "Hf14", "which": "of the Hf at and around the defect, the one with the largest initial-state shift, which is on or near a site of its own, 2.7 Å from the nearest part of the defect", "neighbours_in_r²SCAN": "7 O at 2.04 to 2.24 Å", "Bader_charge_in_r²SCAN_e": 2.65, "against": "the line of Hf in the perfect crystal", "shift_eV": {"r²SCAN": 0.24, "HSE06": 0.25, "PBEsol": 0.22}, "agreement_between_methods": "The three methods agree on the sign. They span 0.03 eV, or 13% of their mean size.", "parts_in_r²SCAN_eV": {"initial_state": 0.23, "screening": 0.01}, "alignment_and_images_included_in_r²SCAN_eV": -0.05, "reference_sites_in_r²SCAN": [{"neighbours": "7 O at 2.04 to 2.25 Å", "Bader_charge_e": 2.65}]}], "structure_in_r²SCAN": {"shape": "One H lies between the sites, with 1 O at 0.99 Å. One Sc lies on a 7-fold site of Hf, with 7 O at 2.10 to 2.21 Å and 1 H at 2.23 Å. Those two atoms are 2.23 Å apart.", "largest_force_eV_per_Å": 0.03, "triplet_above_the_closed_shell_at_this_structure_and_k_point_eV": 4.7, "nearest_and_most_shifted_atoms": {"columns": "atom, x, y and z (Å from the defect's middle), Bader charge (e), and initial-state shift (eV; Hf 4f, O 1s and Sc 2p) from its own site in the perfect crystal, or for one of the defect's own atoms from its reference", "rows": ["H1 -1.096 0.075 0.201 +0.65 –", "Sc2 1.097 -0.074 -0.201 +2.10 +0.35", "O3 -0.870 0.885 -0.315 -1.36 +1.26", "O4 -0.278 -1.495 0.554 -1.31 -0.14", "O5 2.573 -1.197 -1.196 -1.35 -0.15", "O6 1.611 1.432 1.253 -1.35 -0.22", "O7 0.201 -0.692 -2.091 -1.29 -0.19", "O8 2.041 1.519 -1.386 -1.35 -0.11", "O9 2.113 -1.118 1.459 -1.35 -0.14", "O10 -2.603 -1.158 -1.153 -1.36 +0.07", "O11 -3.036 -1.067 1.457 -1.36 +0.03", "Hf12 -1.524 0.340 -2.391 +2.65 +0.09", "O13 -1.244 1.909 2.165 -1.30 +0.01", "Hf14 -2.022 2.614 0.290 +2.65 +0.23", "Hf15 -1.946 -2.644 0.260 +2.64 -0.04", "O16 -3.053 1.521 -1.366 -1.36 +0.05", "O17 -3.038 4.094 1.456 -1.35 +0.18"]}, "references": {"Sc_Hf(-1)": "One Sc lies on a 7-fold site of Hf, with 7 O at 2.06 to 2.32 Å."}, "primitive_cell_Å": ["5.1136 0.0000 -0.0068", "0.0000 5.1816 0.0000", "-0.8647 0.0000 5.2237"], "supercell_matrix": [[-1, 2, -1], [1, 2, 1], [2, -1, -1]], "nearest_image_Å": 12.4}, "run_times": ["r²SCAN relaxation in VASP, with core levels and a triplet's single point, 2 runs (144 to 145 atoms): 692 to 1,432 s each on 16 vCPUs (AMD EPYC, Intel Xeon).", "r²SCAN relaxation of the perfect cell in VASP, with core levels and Bader charges (144 atoms): 341 s on 16 vCPUs (AMD EPYC).", "r²SCAN single point in VASP, and its Bader charges in critic2, 3 runs (144 to 145 atoms): 252 to 346 s each on 16 vCPUs (AMD EPYC, Intel Xeon).", "r²SCAN single points without a core hole and with each, in VASP, from a semilocal warm-up, 4 runs (144 to 145 atoms): 580 to 2,018 s each on 16 vCPUs (AMD EPYC, Intel Xeon).", "HSE06 single point without a core hole, in VASP, from a semilocal warm-up, 3 runs (144 to 145 atoms): 1,096 to 2,779 s each on 16 vCPUs (AMD EPYC, Intel Xeon).", "HSE06 single point with a core hole, in VASP, from a semilocal warm-up, 7 runs (144 to 145 atoms): 1,071 to 2,411 s each on 16 vCPUs (AMD EPYC, Intel Xeon).", "PBEsol single points without a core hole and with each, in VASP, from a semilocal warm-up, 4 runs (144 to 145 atoms): 370 to 1,377 s each on 16 vCPUs (AMD EPYC, Intel Xeon).", "PBEsol single point without a core hole, in VASP, from a semilocal warm-up (144 atoms): 222 s on 16 vCPUs (AMD EPYC)."]}